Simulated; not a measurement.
{"formula": "K2TiSeS2", "space_group": "Cmcm", "property": "Bader charges", "method": {"name": "r²SCAN+rVV10, with Bader's analysis of the density", "program": "our DFT code", "known_error": "In our tests on over 100 crystals, our DFT code's and VASP's mean charges of an element differed by 0.01 e in the median, and by about 0.3 e at most, in perchlorates, where our DFT code's match a calculation with all the electrons."}, "notes": ["A Bader charge is not an oxidation state: in a salt it's usually smaller, and in an alloy it also counts how the atoms share the space.", "Our own script averages the atoms' charges, and gives any maximum of the density on a bond between two like atoms of a non-metal or metalloid to those atoms.", "The remaining notes are on the crystal's structure and ground state.", "The gap in r²SCAN+rVV10 is typically 20 to 30% too narrow, by our tests."], "values": {"mean_charges_e": {"K": 0.83, "Ti": 1.79, "Se": -1.12, "S": -1.16}, "mean_basin_volumes_Å3": {"K": 21.7, "Ti": 9.8, "Se": 44.5, "S": 31.2}}, "structure": {"cell": {"a": 11.48, "b": 8.625, "c": 6.467}, "sites": [["K", "8g", 0.1609, 0.1747, 0.25], ["Ti", "4c", 0, 0.58, 0.25], ["Se", "4c", 0, 0.8517, 0.25], ["S", "8e", 0.3589, 0, 0]], "relaxed_in": "r²SCAN+rVV10", "starting_structure": "a calculated one from the Open Quantum Materials Database"}, "ground_state": {"method": "r²SCAN+rVV10", "program": "our DFT code", "energy_above_hull_meV_per_atom": 0, "magnetic_order": "none"}, "notes_on_the_results": {"notes": ["The remaining notes are on the crystal's structure and ground state.", "The crystal's relaxation began in space group C2/c with 12 atoms in the primitive cell, and ended within 0.03 Å of the higher symmetry of space group Cmcm."]}, "run_times": {"this_property": ["Our DFT code, r²SCAN+rVV10 single point with Bader charges (12 atoms, 147 k-points): 15 s on 16 vCPUs (Intel Xeon)."]}}